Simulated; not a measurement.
{"formula": "NaDyS2", "space_group": "R-3m", "property": "band gap under pressure", "method": {"name": "r²SCAN, from cells of slightly less and more volume with the shape and atoms relaxed, at 0 K", "program": "our DFT code", "known_error": "In our tests of r²SCAN on nine mostly stiff crystals without moments, the gap's dE/d ln V was on average 1.0 eV from the measured one and its dE/dP 7 meV per GPa, though a soft crystal's error per GPa can be many times that; none of those tests used our PAW files with 4f in the core."}, "notes": ["With 4f held in the core, the band edges are those of the other electrons, and the real crystal may have a 4f level between them.", "The remaining notes are on the crystal's structure and ground state.", "Dy is calculated as trivalent, with its 4f electrons held in the core, so their moment and levels are left out. Its PAW file is pslibrary's, regenerated with an added f projector that was set by agreement with VASP.", "The gap in r²SCAN is usually too narrow, but the 4f levels that are left out, above all Pr's and Tb's, can really lie inside a wide gap, and make the real one narrower still."], "caution": "The crystal's structure or ground state is in some doubt; see the notes after the results.", "values": {"gap_slope_with_pressure_meV_per_GPa": -45.5, "gap_slope_with_log_volume_eV": 2.21, "least_direct_gap_slope_with_log_volume_eV": 1.5, "hydrostatic_bulk_modulus_GPa": 48.7}, "structure": {"cell": {"a": 3.969, "c": 19.847}, "sites": [["Na", "3a", 0, 0, 0], ["Dy", "3b", 0, 0, 0.5], ["S", "6c", 0, 0, 0.2427]], "relaxed_in": "r²SCAN", "starting_structure": "a calculated one from the Materials Project"}, "ground_state": {"method": "r²SCAN", "program": "our DFT code", "energy_above_hull_meV_per_atom": 0, "band_gap_eV": 2.66, "magnetic_order_without_4f_moments": "none"}, "notes_on_the_results": {"notes": ["With 2% less and more volume (steps of 0.02 in ln V), and the shape and atoms relaxed, the pressure changes by +1.02 and −0.93 GPa, which is a bulk modulus of 48.7 GPa. Each 1% of volume changes a by 0.25% and c by 0.50%.", "The r²SCAN gap changes by −45 meV when squeezed and by +43 meV when stretched, so dE/d ln V is 2.21 eV and dE/dP is −45.5 meV per GPa.", "The least direct gap changes by −31 meV when squeezed and by +29 meV when stretched, so its dE/d ln V is 1.50 eV and its dE/dP is −30.8 meV per GPa.", "The remaining notes are on the crystal's structure and ground state.", "Learned potentials relaxed some other structures of this formula and put them higher, and DFT didn't calculate them, so one may still be lower."]}, "run_times": {"this_property": ["Our DFT code, r²SCAN relaxation in a fixed cell, 5 runs (4 atoms, 500 k-points): from 9 s (2 steps) to 12 s (3 steps) on 4 vCPUs (AMD EPYC), summing to 52 s.", "Our DFT code, r²SCAN single point with band energies, 3 runs (4 atoms, 108 k-points, bands at 46 k-points): 5 s each on 4 vCPUs (AMD EPYC), summing to 15 s.", "Together these used 4.5 vCPU-minutes."]}}